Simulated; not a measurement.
{"formula": "AgCrF5", "space_group": "C2/m", "property": "effective masses", "method": {"name": "r²SCAN+U without spin–orbit coupling or phonons, as the bare bands' conductivity masses, averaged over each edge's carriers at 300 K", "program": "The DFT code and BoltzTraP2 26.3.1"}, "notes": ["A carrier's mass is the harmonic mean over directions.", "The distance to the next band is the least at one k-point, among the states within 0.1 eV of the edge.", "The moments are held in their order, which a real crystal may have lost at 300 K. Another order, even of nearly the same energy, can halve or double a heavy mass.", "Values are capped at 50 mₑ. A heavier mass is only rough, and the interpolation's noise can make it far too light.", "These masses can depend strongly on the U, and with the same U two codes differed by a quarter in one of our tests. Real carriers in such a crystal may hop as small polarons, which are left out.", "The remaining notes are on the crystal's structure and ground state.", "r²SCAN+U can choose the wrong magnetic order, or give one to a crystal that really has none."], "caution": "Some of these results are doubtful; see the notes after them.", "values": {"electron_mass_mₑ": 1.9, "electron_masses_by_direction_mₑ": {"along b": 0.81, "at 4° from a": 2.9, "at 4° from the normal to the ab plane": 40}, "electron_density_of_states_mass_mₑ": 4.5, "effective_density_of_conduction_states_at_300_K_per_cm3": 2.4e+20, "distance_to_the_next_conduction_band_of_its_spin_eV": 2.78, "hole_mass_mₑ": 9.6, "hole_masses_by_direction_mₑ": {"along b": 3.8, "at 2° from a": 21, "at 2° from the normal to the ab plane": "over 50"}, "hole_density_of_states_mass_mₑ": 14, "effective_density_of_valence_states_at_300_K_per_cm3": 1.3e+21, "distance_to_the_next_valence_band_of_its_spin_eV": 0.07}, "structure": {"cell": {"a": 7.259, "b": 7.937, "c": 3.828, "beta": 116.25}, "sites": [["Ag", "2a", 0, 0, 0], ["Cr", "2b", 0, 0.5, 0], ["F", "2d", 0, 0.5, 0.5], ["F", "4g", 0, 0.2621, 0], ["F", "4i", 0.2088, 0, 0.7475]], "relaxed_in": "r²SCAN+U (U = 1 eV on Cr)", "starting_structure": "a calculated one from the Alexandria database"}, "ground_state": {"method": "r²SCAN+U", "program": "dft", "energy_above_hull_meV_per_atom": 33, "magnetic_order": "antiferromagnetic"}, "notes_on_the_results": {"notes": ["Holes: 3.84 mₑ along b, 20.6 at 2° from a and 330 at 2° from the normal to the ab plane, with a harmonic mean of 9.61. Their density-of-states mass, with all bands and valleys, is 13.8 mₑ. At the edge's own wavevector, the next band of its spin lies 0.12 eV lower. Among the states within 0.1 eV of the edge, that vertical distance falls to about 0.07 eV.", "The gap of these bands, 0.49 eV, is well under HSE06's, 2.15, but HSE06 can overstate the gaps of such compounds, so either may be the nearer.", "The real crystal may be a metal, without these band edges.", "The magnetic cell is twice as large as the crystal's primitive cell. That folds the bands, so the next band can be the same one, brought from another wavevector.", "The remaining notes are on the crystal's structure and ground state.", "The crystal's relaxation began in space group Immm with 7 atoms in the primitive cell, and didn't keep that symmetry.", "The crystal has moments on Ag, which has no U, and in our tests on such compounds the gap in r²SCAN+U was typically a third of HSE06's."], "on_the_method": {"known_error": "We have no test on magnets or on bands as narrow as its holes', whose masses depend strongly on the functional and the U, and whose real carriers often hop as small polarons."}}, "run_times": {"this_property": ["r²SCAN+U single point with band energies, 5 runs (14 atoms, 200 k-points, spin-polarised): from 19 s (bands at 89 k-points) to 32 s (bands at 291 k-points) on 16 vCPUs (AMD EPYC), summing to 2.3 min.", "BoltzTraP2, band interpolation and Boltzmann transport (14 atoms, 8 bands, 600 irreducible k-points): 8 s on 4 vCPUs (AMD EPYC).", "Together these used 37 vCPU-minutes."]}}